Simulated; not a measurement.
{"formula": "Mg2IrGa3", "space_group": "R-3m", "property": "Mössbauer parameters", "of": {"nucleus": "193Ir"}, "method": {"name": "r²SCAN", "program": "dft", "known_error": "These runs use's own PAW data, which differ from the ground state's."}, "notes": ["Spin–orbit coupling is left out, which can move the gradients at and beside Ir. In our tests it moved some heavy elements' by next to nothing, and Bi's in Bi₂Se₃ by over half."], "structure": {"cell": {"a": 5.214, "c": 12.536}, "sites": [["Mg", "6c", 0, 0, 0.3702], ["Ir", "3a", 0, 0, 0], ["Ga", "9d", 0.5, 0, 0.5]], "relaxed_in": "r²SCAN", "starting_structure": "a calculated one from the Alexandria database"}, "values": {"sites": {"Ir": {"isomer_shift_mm_per_s": -0.89, "quadrupole_splitting_mm_per_s": 0.19, "Vzz_1e21_V_per_m2": 1.26, "asymmetry": 0, "Vzz_axis": "along c"}}}, "ground_state": {"method": "r²SCAN", "program": "dft", "energy_above_hull_meV_per_atom": 72, "magnetic_order": "none"}, "notes_on_the_results": {"notes": ["The parameters are for atoms at rest. Velocities are for the γ ray of 73 keV. The splitting has the sign of eQVzz, for the ground level's tabulated quadrupole moment Q of +751 mb (Stone, IAEA, INDC(NDS)-0833, 2021).", "At Ir, a coarser mesh of k-points changes the quadrupole splitting by 0.02 mm/s.", "By Löwdin's projections in the DFT code, Ir's d orbitals hold 8.34 electrons, and dxy + dx²−y² − (dxz + dyz)/2 − dz² is +0.18, with z along the axis of Vzz. These counts move charge from anions to cations, so they compare only between sites with like neighbours, and to about 0.03 electron. A positive imbalance makes Vzz more positive, but uneven p orbitals, which aren't counted, often outweigh it.", "The isomer shift is against Ir metal, from the density at the nucleus by a straight line that is fitted to the measured shifts of 7 sites. So few sites make the known error itself unsure, and five of them are complex ions, which we calculated in salts of our own choice.", "The remaining notes are on the crystal's structure and ground state.", "Another structure of this formula, one from Alexandria in space group P6_3/mmc, lies 59 meV per atom below the crystal."]}, "run_times": {"this_property": ["r²SCAN single point with electric field gradients (6 atoms, 16×16×16 k-mesh): 53 s on 4 vCPUs (Intel Xeon).", "r²SCAN single point with electric field gradients on a coarser k-mesh as a check (6 atoms, 2,000 k-points): 27 s on 4 vCPUs (Intel Xeon).", "r²SCAN single point (6 atoms, 1,024 k-points): 23 s on 4 vCPUs (Intel Xeon).", "Together these used 6.9 vCPU-minutes."]}}